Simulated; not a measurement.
{"material": "amorphous SiO₂/largely crystalline HfO₂ with an oxide layer of 50% Ca and 50% La", "family": "dipole layers between amorphous silica and largely crystalline hafnia", "design": {"dopant": "Ca", "codopant": "La", "share": 50}, "added_cations_1e14_per_cm2": {"Ca": 3.63, "La": 3.63}, "method": "Learned potentials made this structure. NEP89 quenched the two films, and PET-MAD relaxed them, and then, with every mass set to 25 u, melted the middle of the stack at 5000 K, held it at 3200 K for 4.5 ps, cooled it to 1400 K in 9 ps and then to 100 K, and relaxed it. r²SCAN at 500 eV (PAW, Γ point, dipole correction) then relaxed it for up to 12 steps, towards 0.12 eV/Å. Atoms tagged 0 stayed where the potentials put them, and those tagged 2 moved as one body. The undoped stacks' and crystalline oxides' values were calculated beforehand in the DFT code, with the same PAW files. A threshold shift is the vacuum step of a blank, which is the same stack with a layer of HfO₂, less this stack's.", "check_against_measurements": "This method missed its check: for six elements, differences between mean shifts were 0.32 V off, where 0.25 was allowed and predicting no change gives 0.44. That supports a large change's direction, and not its size. The other quantities are unchecked. No measured shift was compared for Ca.", "limits": "There is no silicon channel, gate metal or fixed charge, and the layer was put at the interface by hand. The potentials have no explicit long-range electrostatics. PET-MAD's energies favour large dipoles more than r²SCAN's do, so it probably exaggerates differences between layers. The slab's free faces can set its gap. The melt's height is fixed by an assumed volume for each oxide, which the added thickness mostly repeats.", "note": "This is one small glass. Its step scatters from glass to glass by 0.6 to 1.2 V, depending on the layer, so only the mean of many is a prediction. A state's shares are as the DFT code divides it among the atoms, and another division would give other shares.", "zero_of_the_shifts": "The blank only adds HfO₂ to HfO₂, which should shift nothing, yet its vacuum step lies 0.26 ± 0.05 V from that of the stack with no layer, for an unknown cause. So the zero of these shifts is unsure by about that much, and those from the blank were mostly more negative than the measured ones.", "threshold_shift_of_all_cells_V": {"mean": -0.722, "standard_error": 0.076, "cells": 127, "mean_from_the_stack_with_no_layer": -0.454}, "r2SCAN": {"vacuum_step_hafnia_less_silica_eV": -1.315, "slab_gap_eV": 4.047, "highest_filled_state_shares": {"O": 0.86, "Si": 0.01, "Hf": 0.0, "La": 0.12, "Ca": 0.01}, "lowest_empty_state_shares": {"O": 0.41, "Si": 0.0, "Hf": 0.59, "La": 0.0, "Ca": 0.0}, "threshold_shift_V": -0.05, "largest_force_left_eV_per_angstrom": 0.236, "dopants": {"Ca": {"effective_coordination_number": 4.5, "oxygen_bond_angstrom": 2.344, "share_of_its_oxygens_on_Si": 0.62, "share_of_its_oxygens_on_Hf": 0.44}, "La": {"effective_coordination_number": 4.76, "oxygen_bond_angstrom": 2.394, "share_of_its_oxygens_on_Si": 0.67, "share_of_its_oxygens_on_Hf": 0.39}}, "Si_O_Si_bridges": 41, "oxygens_on_one_Si": 14, "O_O_bonds": 0}, "structure_from_the_learned_potentials": {"cell_angstrom": [10.5, 10.5, 29.0], "elements": "O O O O O Si Si O Si Si Si Si O O O O O O Si O O O Si O Si Si O Si Si O O O O O O Si O O O O Si O O O O Si Si Si O O O Si Si Si O O O O O O O Si O O O Si O O Si Si O O Hf O O O Hf Hf O O O O Hf O O Hf O O Hf O Hf O O O Hf O O O O O Hf Hf O O O O O O O Hf O O O O O O O Hf Hf Hf Hf O O O O O Hf O O Hf Hf O O Hf Hf O O Hf Hf O Hf Hf O O La Ca O O O La O Ca La O O O O O Ca La O Ca", "tags": "000111011101001011000011101100111010001100010100101011000010011110001111122112112121112111222211122221122222211211121122211122222212112112111221111111111111111111", "positions_angstrom": [[0.65, 7.372, 8.689], [7.923, 1.244, 8.917], [8.606, 9.774, 5.904], [1.241, 5.972, 10.924], [1.976, 9.644, 15.373], [8.037, 6.58, 10.007], [7.054, 9.508, 6.347], [6.76, 6.613, 10.983], [8.259, 2.81, 9.288], [4.391, 5.306, 12.961], [3.577, 5.791, 7.279], [3.55, 9.276, 11.852], [9.646, 9.429, 8.212], [1.666, 3.479, 5.352], [8.901, 7.945, 10.174], [0.365, 2.667, 7.45], [9.813, 2.747, 9.831], [3.718, 5.245, 11.41], [6.63, 6.561, 7.082], [2.725, 1.775, 6.974], [2.504, 6.864, 6.68], [7.392, 6.573, 8.527], [0.514, 2.933, 10.862], [7.274, 3.398, 10.362], [8.433, 3.212, 16.149], [6.426, 0.661, 8.655], [5.838, 0.402, 10.185], [10.353, 5.549, 11.706], [10.016, 9.482, 6.644], [9.395, 3.806, 5.58], [9.112, 5.506, 10.588], [9.876, 2.446, 16.283], [4.591, 10.364, 12.545], [0.58, 0.2, 6.461], [6.786, 1.253, 12.689], [1.262, 1.297, 7.464], [8.175, 3.65, 7.893], [7.003, 2.709, 5.653], [5.372, 4.052, 13.237], [0.894, 1.412, 11.384], [0.353, 3.848, 6.304], [1.536, 0.612, 8.892], [5.041, 6.431, 7.371], [10.49, 3.918, 12.067], [3.737, 4.37, 6.533], [5.845, 7.688, 11.735], [5.783, 1.675, 5.962], [3.136, 2.977, 5.968], [1.889, 3.579, 10.261], [4.432, 2.27, 5.235], [5.752, 10.351, 15.23], [7.929, 3.869, 6.306], [2.511, 5.111, 10.306], [1.382, 0.207, 10.408], [6.676, 9.743, 7.92], [6.801, 7.912, 6.177], [5.627, 1.62, 7.597], [6.175, 0.134, 5.521], [4.469, 8.187, 11.03], [0.434, 5.36, 6.92], [0.163, 8.031, 6.227], [10.182, 8.497, 9.393], [0.367, 9.425, 10.575], [2.823, 10.173, 10.751], [6.682, 9.068, 12.017], [0.928, 6.899, 7.133], [2.892, 5.455, 8.711], [7.207, 5.324, 6.195], [6.075, 0.128, 11.811], [1.616, 8.458, 16.351], [10.022, 6.453, 12.976], [2.922, 7.455, 16.418], [10.267, 2.433, 18.367], [1.468, 0.041, 21.752], [10.212, 8.146, 23.762], [6.754, 6.423, 19.992], [6.653, 7.706, 18.208], [3.215, 1.458, 22.235], [1.467, 3.685, 17.981], [10.248, 9.163, 19.792], [6.716, 0.088, 23.707], [10.296, 1.196, 20.074], [10.213, 6.706, 22.238], [4.89, 8.87, 18.046], [6.78, 3.863, 19.795], [8.427, 5.108, 19.587], [4.963, 7.821, 21.948], [1.525, 8.933, 17.957], [1.489, 10.361, 19.631], [4.983, 1.131, 18.117], [4.964, 9.294, 23.337], [8.475, 5.292, 21.752], [3.214, 0.088, 23.708], [8.461, 7.818, 21.95], [3.264, 2.427, 18.179], [3.168, 1.175, 20.004], [3.229, 3.882, 19.748], [6.71, 8.147, 23.765], [4.964, 2.572, 21.945], [6.716, 5.337, 23.707], [4.964, 4.044, 23.336], [1.472, 4.965, 19.654], [8.471, 1.194, 18.219], [10.217, 5.337, 23.712], [3.214, 5.339, 23.71], [3.215, 8.148, 23.763], [8.475, 0.041, 21.752], [1.466, 5.291, 21.753], [10.216, 0.086, 23.71], [10.178, 7.67, 18.413], [3.206, 2.555, 16.125], [8.464, 2.57, 21.95], [3.252, 6.372, 20.147], [3.175, 9.144, 19.909], [1.466, 6.409, 18.287], [1.464, 7.819, 21.951], [8.538, 6.424, 17.989], [3.288, 7.625, 18.55], [3.213, 6.709, 22.237], [6.712, 6.708, 22.238], [1.464, 9.294, 23.337], [4.894, 6.341, 18.142], [1.397, 1.135, 17.996], [3.359, 5.508, 14.161], [4.969, 0.045, 21.752], [10.216, 2.897, 23.759], [8.465, 9.292, 23.337], [6.712, 2.898, 23.761], [1.467, 2.569, 21.948], [1.467, 4.043, 23.337], [8.456, 10.267, 19.628], [3.216, 2.897, 23.762], [6.725, 9.161, 19.74], [4.99, 4.974, 19.625], [6.713, 1.46, 22.236], [10.117, 6.447, 20.083], [10.132, 3.918, 19.754], [8.468, 4.043, 23.337], [4.957, 10.275, 19.62], [6.683, 1.169, 20.079], [6.634, 2.38, 18.363], [10.216, 1.456, 22.235], [4.965, 5.294, 21.751], [4.996, 3.649, 17.985], [0.135, 8.958, 13.339], [5.191, 2.0, 14.715], [0.172, 7.704, 16.208], [10.029, 0.241, 14.458], [7.094, 2.247, 16.179], [8.041, 10.273, 15.612], [2.634, 8.656, 12.981], [7.406, 3.431, 12.469], [4.642, 8.526, 14.954], [6.636, 7.624, 16.19], [8.501, 8.958, 17.919], [8.58, 8.502, 14.282], [8.368, 3.776, 17.751], [5.329, 6.808, 13.044], [2.906, 4.978, 16.17], [8.556, 6.566, 15.234], [8.334, 4.214, 14.916], [1.229, 1.281, 15.535]]}, "structure_after_r2SCAN": {"cell_angstrom": [10.5, 10.5, 29.0], "elements": "O O O O O Si Si O Si Si Si Si O O O O O O Si O O O Si O Si Si O Si Si O O O O O O Si O O O O Si O O O O Si Si Si O O O Si Si Si O O O O O O O Si O O O Si O O Si Si O O Hf O O O Hf Hf O O O O Hf O O Hf O O Hf O Hf O O O Hf O O O O O Hf Hf O O O O O O O Hf O O O O O O O Hf Hf Hf Hf O O O O O Hf O O Hf Hf O O Hf Hf O O Hf Hf O Hf Hf O O La Ca O O O La O Ca La O O O O O Ca La O Ca", "tags": "000111011101001011000011101100111010001100010100101011000010011110001111122112112121112111222211122221122222211211121122211122222212112112111221111111111111111111", "positions_angstrom": [[0.65, 7.372, 8.689], [7.923, 1.244, 8.917], [8.606, 9.774, 5.904], [1.241, 5.839, 10.916], [1.016, 9.034, 15.05], [8.096, 6.447, 9.96], [7.054, 9.508, 6.347], [6.871, 6.415, 11.0], [8.32, 2.785, 9.286], [4.316, 5.07, 12.847], [3.577, 5.791, 7.279], [3.451, 8.973, 11.663], [9.646, 9.429, 8.212], [1.666, 3.479, 5.352], [8.934, 7.836, 10.216], [0.365, 2.667, 7.45], [9.872, 2.538, 9.796], [3.723, 5.072, 11.299], [6.63, 6.561, 7.082], [2.725, 1.775, 6.974], [2.504, 6.864, 6.68], [7.392, 6.573, 8.527], [0.602, 2.754, 10.784], [7.376, 3.36, 10.404], [7.775, 2.696, 15.821], [6.426, 0.661, 8.655], [5.792, 0.373, 10.134], [10.315, 5.313, 11.56], [10.016, 9.482, 6.644], [9.395, 3.806, 5.58], [9.229, 5.344, 10.296], [9.096, 1.723, 15.891], [4.367, 10.222, 12.246], [0.58, 0.2, 6.461], [6.574, 0.911, 12.748], [1.262, 1.297, 7.464], [8.175, 3.65, 7.893], [7.003, 2.709, 5.653], [5.096, 3.703, 13.154], [1.133, 1.296, 11.371], [0.353, 3.848, 6.304], [1.536, 0.612, 8.892], [5.041, 6.431, 7.371], [10.559, 3.73, 11.974], [3.737, 4.37, 6.533], [5.832, 7.427, 11.68], [5.783, 1.675, 5.962], [3.136, 2.977, 5.968], [1.904, 3.472, 10.116], [4.432, 2.27, 5.235], [5.208, 9.806, 14.892], [7.929, 3.869, 6.306], [2.491, 5.003, 10.241], [1.432, 0.065, 10.357], [6.676, 9.743, 7.92], [6.801, 7.912, 6.177], [5.627, 1.62, 7.597], [6.175, 0.134, 5.521], [4.44, 7.86, 10.967], [0.434, 5.36, 6.92], [0.163, 8.031, 6.227], [10.147, 8.462, 9.371], [0.264, 9.433, 10.536], [2.747, 9.695, 10.422], [6.554, 8.886, 11.874], [0.928, 6.899, 7.133], [2.892, 5.455, 8.711], [7.207, 5.324, 6.195], [5.907, -0.094, 11.699], [0.805, 7.815, 16.03], [9.766, 6.132, 12.802], [2.127, 6.857, 16.074], [9.524, 1.772, 17.994], [0.705, -0.65, 21.35], [9.449, 7.455, 23.36], [5.96, 5.747, 19.585], [5.958, 7.061, 17.861], [2.452, 0.766, 21.833], [0.696, 3.008, 17.617], [9.496, 8.515, 19.446], [5.953, -0.603, 23.305], [9.533, 0.529, 19.662], [9.45, 6.015, 21.836], [4.142, 8.202, 17.643], [6.025, 3.194, 19.365], [7.694, 4.43, 19.201], [4.2, 7.13, 21.546], [0.768, 8.305, 17.62], [0.736, 9.706, 19.232], [4.229, 0.495, 17.715], [4.201, 8.603, 22.935], [7.712, 4.601, 21.351], [2.451, -0.603, 23.306], [7.698, 7.127, 21.549], [2.493, 1.778, 17.778], [2.413, 0.517, 19.6], [2.494, 3.21, 19.334], [5.947, 7.456, 23.363], [4.201, 1.881, 21.543], [5.953, 4.646, 23.305], [4.201, 3.352, 22.934], [0.716, 4.285, 19.26], [7.687, 0.551, 17.808], [9.454, 4.646, 23.31], [2.451, 4.648, 23.308], [2.452, 7.457, 23.361], [7.712, -0.65, 21.351], [0.704, 4.6, 21.351], [9.453, -0.605, 23.308], [9.412, 7.014, 18.089], [2.548, 1.964, 15.712], [7.702, 1.878, 21.548], [2.533, 5.693, 19.764], [2.431, 8.49, 19.539], [0.712, 5.791, 17.991], [0.701, 7.128, 21.55], [7.782, 5.767, 17.638], [2.51, 6.974, 18.194], [2.45, 6.017, 21.835], [5.949, 6.017, 21.836], [0.702, 8.602, 22.936], [4.058, 5.645, 17.683], [0.666, 0.483, 17.581], [3.282, 5.423, 14.009], [4.206, -0.646, 21.35], [9.453, 2.206, 23.358], [7.702, 8.601, 22.935], [5.95, 2.207, 23.359], [0.704, 1.878, 21.546], [0.704, 3.352, 22.935], [7.69, 9.614, 19.22], [2.454, 2.206, 23.36], [5.951, 8.51, 19.383], [4.238, 4.323, 19.215], [5.95, 0.768, 21.835], [9.345, 5.757, 19.718], [9.386, 3.234, 19.41], [7.705, 3.352, 22.935], [4.2, 9.62, 19.213], [5.917, 0.51, 19.673], [5.878, 1.726, 17.948], [9.453, 0.765, 21.834], [4.202, 4.602, 21.349], [4.241, 3.032, 17.539], [-0.31, 8.56, 12.93], [4.554, 1.377, 14.338], [-0.609, 7.022, 15.973], [9.518, -0.03, 13.708], [6.368, 1.845, 15.779], [7.51, 10.055, 14.909], [2.516, 8.44, 12.816], [7.143, 3.066, 12.486], [4.023, 7.92, 14.861], [5.912, 6.892, 15.868], [7.734, 8.278, 17.607], [8.143, 8.117, 13.984], [7.744, 3.157, 17.418], [5.356, 6.488, 12.961], [2.925, 4.404, 15.889], [7.883, 6.155, 14.876], [7.881, 3.752, 14.638], [0.565, 0.809, 15.087]]}, "run_times": ["melt and quench of 2 cells with the learned potential PET-MAD, 64 runs (162 atoms): 2,109 to 5,651 s each on 4 vCPUs (AMD EPYC, Intel Xeon).", "r²SCAN relaxation, 128 runs (162 atoms): 99 to 1,797 s each on 16 vCPUs (AMD EPYC, Intel Xeon).", "HSE06 single point, 4 runs (162 atoms): 420 to 709 s each on 16 vCPUs (AMD EPYC)."]}